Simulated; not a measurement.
{"formula": "CeCo3B2", "space_group": "P6/mmm", "property": "sound speeds, the Debye temperature, and rough estimates of the thermal conductivity", "method": {"name": "Christoffel's equation for sound, starting from the crystal as relaxed in r²SCAN+D3", "program": "dft", "run_in": "r²SCAN+D3", "by_quantity": ["Debye temperature, longitudinal speed of sound, transverse speed of sound: r²SCAN+D3, from the elastic constants"], "in_general": "The elastic constants, from strained cells in the ground state's own method, give the speeds and the Debye temperature. Cahill's model gives the conductivity of a glass, and Slack's formula a rough one for the crystal, with no scattering calculated and the anharmonicity guessed from Poisson's ratio. In our test on 51 measured crystals, with r²SCAN's elastic constants, Slack's was typically off by a factor of 2.6, either way. The ground state's own program gives the stresses. Our own scripts fit the elastic constants to them, and apply the published formulas."}, "structure": {"cell": {"a": 5.101, "c": 2.882}, "sites": [["Ce", "1a", 0, 0, 0], ["Co", "3g", 0.5, 0, 0.5], ["B", "2c", "1/3", "2/3", 0]], "relaxed_in": "r²SCAN+D3", "starting_structure": "a measured one from the Crystallography Open Database"}, "values": {"longitudinal_sound_speed_of_a_polycrystal_in_km/s": 6.68, "shear_sound_speed_of_a_polycrystal_in_km/s": 3.89, "Debye_mean_of_the_sound_speeds_in_km/s": 4.3, "highest_sound_speed_in_any_direction_in_km/s": 6.84, "lowest_sound_speed_in_any_direction_in_km/s": 3.43, "acoustic_impedance_of_a_polycrystal_in_MRayl": 57.8, "Debye_temperature_from_the_elastic_constants_in_K": 579, "least_lattice_thermal_conductivity_at_300_K_by_Cahill's_model_in_W/(m_K)": 1.32, "lattice_thermal_conductivity_at_300_K_by_Slack's_formula_in_W/(m_K)": null}, "notes_on_the_results": {"notes": ["Sound, from the elastic constants by the DFT code's r²SCAN+D3: in a polycrystal 6.68 km/s lengthwise and 3.89 in shear, from a bulk modulus of 211 GPa, a shear modulus of 131 GPa and a density of 8.65 g/cm³. Its acoustic impedance is 57.8 MRayl.", "The three waves' speeds in km/s are 6.74, 4.08 and 4.07 along a; 6.03, 4.08 and 4.08 along c. Over all directions they range from 3.43 to 6.84.", "Debye temperature: 579 K, from a mean speed of 4.30 km/s, which is over the single crystal's directions and weights the slowest waves most.", "Cahill's model gives 1.32 W/(m K) at 300 K for the conductivity that its lattice would have as a glass, which is roughly the least that it could have.", "In r²SCAN+D3 it is a metal, whose electrons carry and scatter heat, so Slack's estimate is left out."]}, "run_times": {"this_calculation": ["r²SCAN+D3 relaxation in a fixed cell for the elastic constants, 7 runs (6 atoms, 3,887 k-points, spin-polarised, 3 steps): 2.3 to 8.7 min each on 16 vCPUs, summing to 30 min."]}}